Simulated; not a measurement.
{"formula": "PbPtNpO6", "space_group": "P-31c", "property": "altermagnetism and spin splitting", "method": {"name": "r²SCAN", "program": "dft", "known_error": "Its classing of a given order agreed with a second analysis for all 137 antiferromagnets in our tests, so it is as sure as the calculated order and structure."}, "notes": ["These values belong to the calculated collinear order, which may well not be the real one, and another order would have others.", "The values leave out spin–orbit coupling.", "The remaining notes are on the crystal's structure and ground state.", "A partly filled 5f shell has several states in r²SCAN, and a calculation can end in one that is up to 0.1 eV per atom above the lowest, with another gap and another ranking of the magnetic orders.", "The moments on neptunium are the spins alone, without the orbital moment, which opposes the spin and is usually as large or larger. The real moments on neptunium, and their order, may be quite different, or they may vanish.", "r²SCAN puts the filled 5f levels of neptunium too high and the empty ones too low, so the real gap may be much wider than r²SCAN's, as it was by 1.5 to 2 eV in our tests of three dioxides.", "With spin–orbit coupling a gap in r²SCAN is usually too narrow, so it needn't be nearer the real one than the gap without.", "r²SCAN can choose the wrong magnetic order, or give one to a crystal that really has none."], "caution": "The crystal's structure or ground state is in some doubt; see the notes after the results.", "values": {"is_altermagnet": false, "largest_spin_moment_within_a_sphere_μB": 1.07}, "structure": {"cell": {"a": 5.329, "c": 11.079}, "sites": [["Pb", "2b", 0, 0, 0], ["Pt", "2c", "1/3", "2/3", 0.25], ["Np", "2d", "2/3", "1/3", 0.25], ["O", "12i", 0.0087, 0.3637, 0.1479]], "relaxed_in": "r²SCAN", "starting_structure": "a calculated one from the Alexandria database"}, "ground_state": {"method": "r²SCAN", "program": "dft", "energy_above_hull_meV_per_atom": 54, "magnetic_order": "antiferromagnetic", "kind_of_order_is_decided_in_this_method": false}, "notes_on_the_results": {"notes": ["In the calculated order, spins are parallel out to 5.33 Å, and opposed in all of the Np–Np pairs at 6.34 Å and in all at 8.28 Å. The real crystal's pattern can be another.", "It isn't an altermagnet, since an inversion takes one spin's atoms to the other's, which makes the two spins' bands the same at every k-point. None of the orders that were searched is one.", "The remaining notes are on the crystal's structure and ground state.", "The magnetic order is undecided, since the lowest states are too close to rank with confidence.", "The gap depends on the order: in r²SCAN and on the same k-points, another state, with a net moment of 1.0 μB per formula unit, has a gap that is 0.08 eV narrower."]}}